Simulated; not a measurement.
{"formula": "RbZr2(PO4)3", "space_group": "R-3c", "property": "point defect", "of": {"defect": "F on O's site", "site": ["O", "36f", 0.0548, 0.2143, 0.2009]}, "method": {"name": "r²SCAN supercell at one k-point, searched from several starting structures in PBEsol, corrected for its size, and set against HSE06's band edges", "program": "VASP 6.6.1, with our DFT code for the band edges and the permittivity, and pydefect 0.10.1 for the correction"}, "notes": ["Charges from +1 to −1 were calculated, in a supercell of 108 atoms whose images lie 9.6 Å apart. There, at one mean-value k-point, away from Γ, VASP relaxed twelve defect structures with PBEsol, and then, with r²SCAN, the best at each charge that the defect held. A relaxation stops, often at its first step in the second functional, once it is predicted to gain under 4 meV more in the first or 8 meV in the second, and that gain is counted. One that runs out of steps may have up to 50 meV left. The size correction (after Kumagai and Oba) uses a static permittivity of 9.5 to 9.7 by axis. Of two sites it is on the one that is lowest at a charge of +1, by 0.02 eV in PBEsol. Its other charges were started only there, and on another site its levels may differ.", "The remaining notes are on the crystal's structure and ground state.", "The gap in r²SCAN is typically 20 to 30% too narrow, by our tests."], "caution": "Some of these results are doubtful; see the notes after them.", "values": {"host_band_gap_eV": 6.33, "stable_charges": [1, -1], "transition_levels": [{"charges": "+1/-1", "above_valence_band_eV": 4.27, "below_conduction_band_eV": 2.06}], "formation_energy_with_fermi_level_at_valence_band_top_eV": {"+1": -2.64, "0": 2.18, "-1": 5.9}, "formation_energy_with_fermi_level_in_mid_gap_eV": 0.52, "growth_for_these_energies": {"favours_the_defect": "most", "chemical_potentials_from_elements_at_0_K_eV": {"F": -3.59, "O": -3.19}, "in_equilibrium_with": ["elemental P", "solid ZrP₂O₇ (structure by analogy)", "solid RbZrF₅ from the Materials Project"]}}, "structure": {"cell": {"a": 8.707, "c": 24.529}, "sites": [["Rb", "6b", 0, 0, 0], ["Zr", "12c", 0, 0, 0.1511], ["P", "18e", 0.2848, 0, 0.25], ["O", "36f", 0.0262, 0.2017, 0.9004], ["O", "36f", 0.0548, 0.2143, 0.2009]], "relaxed_in": "r²SCAN", "starting_structure": "a calculated one from the Materials Cloud three-dimensional crystals database, as copied in the data set Massive Atomic Diversity"}, "ground_state": {"method": "r²SCAN", "program": "our DFT code", "energy_above_hull_meV_per_atom": 0, "magnetic_order": "none"}, "notes_on_the_results": {"notes": ["Aligned by the mean electrostatic potential, HSE06's valence-band top lies 0.81 eV below r²SCAN's, and its conduction-band bottom 0.38 eV above r²SCAN's, whose gap is 5.13 eV with the supercell's settings. Unless it is said below, a deep level stays put while those edges move, so its depth changes by that edge's shift.", "The level (+1/−1) takes more than one electron at once (negative U), and there the charge 0 lies 0.55 eV higher.", "At a charge of +1, it has 1 P at 1.63 Å and 1 Zr at 2.33 Å, where O had 1 P at 1.53 Å and 1 Zr at 2.08 Å. At a charge of −1, it has 1 Zr at 1.94 Å and 1 Rb at 2.81 Å, where O had 1 P at 1.53 Å and 1 Zr at 2.08 Å (of which 1 P is now 3.16 Å away), and lies 0.5 Å off the site, and one P atom has moved 1.2 Å away from the defect's site.", "F₂ and O₂ are taken as no richer than at 1000 K and 1 bar, and all else is at 0 K. With the Fermi level less than 2.64 eV above the valence-band top, or less than 0.43 eV below the conduction-band bottom, its energy is below zero, so it would form until it had pushed the Fermi level back.", "Only the nearest neighbours are listed, so longer bonds may be left out. HSE06 often makes so wide a gap too narrow, by a few tenths of an eV or, in the widest, by over 2 eV, so levels may lie further from one edge or both than is given, and one just inside the true gap may be missed. The edges' error also passes into the formation energies of charged states, and of those with a shallow or localised carrier."], "on_the_method": {"known_error": "Twenty donors' levels were 0.15 eV from measured ones on average, but the seven deeper than 0.1 eV were 0.4 off and the worst 1.4; formation energies were 0.5 eV off for Schottky and Frenkel pairs, nearly all in halides, and a like calculation of neutral oxygen vacancies was 0.8 eV off."}}, "run_times": {"this_property": ["Our DFT code, r²SCAN single point (36 atoms, 25 k-points): 17 s on 4 vCPUs (Intel Xeon).", "Our DFT code, HSE06 single point with band energies (36 atoms, 16 k-points, bands at 2 k-points): 89 s on 16 vCPUs (AMD EPYC).", "Our DFT code, r²SCAN single point with band energies (36 atoms, 50 k-points, bands at 4 k-points): 13 s on 16 vCPUs (Intel Xeon).", "Our DFT code, r²SCAN DFPT Γ-point phonons, permittivity and Born charges with their ground state (36 atoms, 25 k-points, further k-points of its own for the field's response): 81 s on 16 vCPUs (AMD EPYC).", "pydefect, finite-size charge corrections, 11 runs: 2 to 4 s each on 4 vCPUs, summing to 32 s.", "Its runs, timed or not, include those on the perfect crystal, and any on an element, but not those behind its hull of competing phases."]}}